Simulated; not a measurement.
{"formula": "Sc4FeRu", "space_group": "P4/mmm", "property": "relaxed structure and formation energy", "method": {"name": "r²SCAN", "program": "dft", "known_error": "On magnetic metals in our tests, it missed measured formation enthalpies by 0.08 eV per atom and volumes by 2% on average. Its competing phases and elements may have used any of our builds. Put on one zero, their energies agreed within 0.13 meV per atom in nine of ten, but about one magnetic run in fifty ended in another state."}, "notes": ["A learned potential took the relaxation's first steps, and DFT finished it. No distortion of lower symmetry was looked for, except any that an order of spins or orbitals brings, so the crystal may be unstable against one.", "The hull is built from a list of measured and predicted phases of these elements, in the same method. Most of those were relaxed by a learned potential and then loosely by DFT, which in a few left the potential's cell as it was.", "In our tests the cohesive energies of 22 transition metals missed by 0.4 eV per atom on average, and a compound carries its elements' errors in proportion.", "The states at the Fermi level are averaged over about 0.1 eV.", "A label such as Sc1 counts that element's sites, in the structure's order.", "The formation energy is relative to hcp Sc (ferromagnetic in r²SCAN, unlike the real metal; the moments lower that metal by about 40 meV per Sc atom), ferromagnetic bcc Fe and hcp Ru.", "Our list of phases has no other structure of this formula, so none was compared.", "r²SCAN puts the magnetic metals Cr, Fe and Co too low in energy beside many of their compounds, so one that has been made can seem unstable, most of all where that element is among its competing phases. In our tests, the formation energies of CoSb, Co₂P, Zr₂Co, HfCo₂, FeGe, FeSi and Cr₃Si lay about 0.1 to 0.2 eV per atom above measured ones, but those of Pt's alloys with Cr or Fe (CrPt₃, FePt, FePt₃ and Fe₃Pt) lay about as far below.", "r²SCAN can give a metal moments that are too large, or that the real one lacks, and can choose the wrong order."], "caution": "Some of these results are doubtful; see the notes after them.", "values": {"formation_energy_eV_per_atom": -0.237, "energy_above_hull_meV_per_atom": 61, "cohesive_energy_eV_per_atom": 4.75, "band_gap_eV": 0.0, "states_at_fermi_level_per_eV_per_atom": 0.58, "unenhanced_sommerfeld_coefficient_mJ_per_K2_per_mol_of_atoms": 1.36, "density_g_per_cm3": 4.76, "volume_Å3_per_atom": 19.58, "magnetic_order": "antiferromagnetic", "kind_of_order_is_decided_in_this_method": false, "net_moment_μB_per_formula_unit": 0.0, "dimensions_of_bonding": 3, "is_polar": false, "nearest_neighbours_Å": {"Sc–Fe": 2.72, "Sc–Ru": 2.74}, "neighbours": {"Sc1": "4 Ru at 2.74 Å and 9 Sc (1 at 3.03, 4 at 3.23 and 4 at 3.48 Å)", "Sc2": "4 Fe at 2.72 Å and 9 Sc (1 at 2.97, 4 at 3.23 and 4 at 3.48 Å)", "Fe": "8 Sc at 2.72 Å [cube]", "Ru": "8 Sc at 2.74 Å [cube]"}, "shortest_distances_of_other_pairs_Å": {"Fe–Fe": 3.23, "Ru–Ru": 3.23}, "lowest_mixture_of_other_formulas": [{"formula": "Sc11Ru4", "space_group": "Fm-3m", "share_of_atoms": 0.625, "formation_energy_eV_per_atom": -0.411, "structure_is_from": "the Materials Project"}, {"formula": "ScFe2", "space_group": "Fd-3m", "share_of_atoms": 0.25, "formation_energy_eV_per_atom": -0.164, "structure_is_from": "the Materials Project"}, {"formula": "Sc", "share_of_atoms": 0.125}], "energy_above_that_mixture_meV_per_atom": 61}, "structure": {"cell": {"a": 3.232, "c": 11.248}, "sites": [["Sc", "2g", 0, 0, 0.3654], ["Sc", "2h", 0.5, 0.5, 0.1319], ["Fe", "1a", 0, 0, 0], ["Ru", "1d", 0.5, 0.5, 0.5]], "relaxed_in": "r²SCAN", "before_relaxation": {"source": "a calculated one from the Alexandria database", "space_group": "P4/mmm", "cell": {"a": 3.178, "c": 11.593}, "sites": [["Sc", "2g", 0, 0, 0.3659], ["Sc", "2h", 0.5, 0.5, 0.1281], ["Fe", "1a", 0, 0, 0], ["Ru", "1d", 0.5, 0.5, 0.5]]}}, "notes_on_the_results": {"notes": ["The magnetic order is undecided, since the lowest states are too close to rank with confidence."]}, "run_times": {"relaxation_and_ground_state": ["The learned potential PET-OMat, first guess at the structure, which DFT may not use (6 atoms): 12 s on 4 vCPUs (AMD EPYC).", "r²SCAN single point, 14 runs: from 8 s (6 atoms, 392 k-points, light settings) to 39 s (6 atoms, 726 k-points, spin-polarised) on 4 vCPUs (AMD EPYC), summing to 5.7 min.", "r²SCAN single point, 5 runs (spin-polarised): from 17 s (12 atoms, 200 k-points, light settings) to 37 s (12 atoms, 216 k-points, light settings) on 16 vCPUs (AMD EPYC), summing to 2.1 min.", "r²SCAN relaxation, 5 runs (spin-polarised): from 14 s (6 atoms, 288 k-points, 7 steps) to 43 s (6 atoms, 726 k-points, 11 steps) on 16 vCPUs (AMD EPYC), summing to 1.9 min.", "r²SCAN single point, 3 runs (6 atoms, spin-polarised, light settings): from 18 s (324 k-points) to 32 s (392 k-points) on 4 vCPUs (AMD EPYC), summing to 79 s.", "r²SCAN single point with band energies (12 atoms, 484 k-points, bands at 102 k-points, spin-polarised): 31 s on 16 vCPUs (AMD EPYC).", "Together these used 1.7 vCPU-hours."]}}